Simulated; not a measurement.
{"formula": "C10H6BrNO2", "space_group": "P-1", "property": "band gap under pressure", "method": {"name": "r²SCAN+rVV10, from cells of slightly less and more volume with the shape and atoms relaxed, at 0 K", "program": "dft", "known_error": "In our tests of r²SCAN on nine mostly stiff crystals without moments, the gap's dE/d ln V was on average 1.0 eV from the measured one and its dE/dP 7 meV per GPa, though a soft crystal's error per GPa can be many times that."}, "notes": ["Its molecules, chains or layers are only weakly bound to one another, so the modulus, and any slope per GPa, is rough."], "caution": "The crystal's structure or ground state is in some doubt; see the notes after the results.", "structure": {"cell": {"a": 7.04, "b": 7.359, "c": 9.215, "alpha": 82.58, "beta": 74.35, "gamma": 90.09}, "sites": [["C", "2i", 0.0257, 0.0518, 0.2687], ["C", "2i", 0.073, 0.8141, 0.6478], ["C", "2i", 0.1192, 0.0768, 0.1195], ["C", "2i", 0.1542, 0.6987, 0.5718], ["C", "2i", 0.2439, 0.5655, 0.4812], ["C", "2i", 0.262, 0.3849, 0.5472], ["C", "2i", 0.3176, 0.6128, 0.3228], ["C", "2i", 0.3528, 0.256, 0.4579], ["C", "2i", 0.4075, 0.4842, 0.2332], ["C", "2i", 0.4253, 0.3076, 0.3018], ["H", "2i", 0.0291, 0.9161, 0.3307], ["H", "2i", 0.199, 0.972, 0.0581], ["H", "2i", 0.2072, 0.3482, 0.6692], ["H", "2i", 0.3094, 0.7522, 0.2714], ["H", "2i", 0.3703, 0.1179, 0.5079], ["H", "2i", 0.4652, 0.5214, 0.1121], ["O", "2i", 0.406, 0.7747, 0.9299], ["O", "2i", 0.461, 0.9821, 0.7323], ["N", "2i", 0.4743, 0.8254, 0.7927], ["Br", "2i", 0.1241, 0.3028, -0.0012]], "relaxed_in": "r²SCAN+rVV10", "starting_structure": "a measured one from the Crystallography Open Database"}, "values": {"gap_slope_with_pressure_meV_per_GPa": -130, "gap_slope_with_log_volume_eV": 1.5, "least_direct_gap_slope_with_log_volume_eV": 1.33, "hydrostatic_bulk_modulus_GPa": 11.6}, "ground_state": {"method": "r²SCAN+rVV10", "program": "dft", "energy_above_hull_meV_per_atom": 548, "band_gap_eV": 1.81, "magnetic_order": "none"}, "notes_on_the_results": {"notes": ["With 2% less and more volume (steps of 0.02 in ln V), and the shape and atoms relaxed, the pressure changes by +0.25 and −0.21 GPa, which is a bulk modulus of 11.6 GPa. Each 1% of volume changes a by 0.51%, b by 0.26% and c by 0.27%, and the angles too.", "The r²SCAN+rVV10 gap changes by −29 meV when squeezed and by +30 meV when stretched, so dE/d ln V is 1.50 eV and dE/dP is −129.7 meV per GPa.", "The least direct gap changes by −26 meV when squeezed and by +27 meV when stretched, so its dE/d ln V is 1.33 eV and its dE/dP is −114.8 meV per GPa.", "The remaining notes are on the crystal's structure and ground state.", "In our tests on crystals of molecules, so narrow a gap in r²SCAN+rVV10 was typically 25 to 40% narrower than HSE06's, which may itself be too narrow."]}, "run_times": {"this_property": ["r²SCAN+rVV10 relaxation in a fixed cell, 11 runs (40 atoms, 96 k-points): from 25 s (6 steps) to 2.5 min (9 steps) on 16 vCPUs, summing to 14 min.", "r²SCAN+rVV10 single point with band energies, 3 runs (40 atoms): from 12 s (24 k-points, bands at 54 k-points) to 20 s (30 k-points, bands at 50 k-points) on 16 vCPUs (Intel Xeon), summing to 49 s.", "Together these used 3.8 vCPU-hours."]}}